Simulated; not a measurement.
{"formula": "MnSe2", "space_group": "Pa-3", "property": "a magnetic insulator's quasiparticle gap, and each spin's band edges", "method": {"name": "spin-polarised G₀W₀, starting from the crystal as relaxed in r²SCAN", "program": "VASP 6.6.1", "settings": {"start": "r²SCAN+U"}, "as_run": ["The shifts are those of like states in self-consistent r²SCAN+U, at the edges' k-points and others near them in energy. That run has a U of 4 eV, starts from the collinear filling of the d orbitals, and tries no other."], "by_quantity": ["band gap, least direct gap: G₀W₀ from r²SCAN+U", "band gap: G₀W₀ from r²SCAN+U with spin–orbit coupling"], "spin_orbit_shift_from": {"band gap": "r²SCAN+U"}, "in_general": "One step of many-body perturbation theory corrects each spin's band edges, in the ground state's magnetic order. Multiplets and phonons are left out, as is spin–orbit coupling unless named. Against 15 magnets' measured, mostly optical gaps, G₀W₀ from r²SCAN missed by 0.35 eV on average. From HSE06 it was near for Mn²⁺, and otherwise 0.8–1.8 eV too wide. In one more, nearly gapless in r²SCAN, both were far too narrow. VASP calculates every self-energy. Our own scripts extrapolate its results in mesh and basis, carry the basis's effect from state to state by a fit, interpolate between k-points, and add spin–orbit shifts from r²SCAN+U, or else PBEsol+U.", "caveats": ["In tests on several magnets, a second GW code with other pseudopotentials gave gaps up to 0.6 eV wider or narrower, which the stated numerical error doesn't cover."]}, "caution": "Some of these results are doubtful; see the notes after them.", "values": {"band_gap_by_G₀W₀_from_r²SCAN+U_in_eV": 1.9, "least_direct_gap_within_one_spin_by_G₀W₀_from_r²SCAN+U_in_eV": 2.0, "splitting_of_the_conduction_edge_between_the_spins_by_G₀W₀_from_r²SCAN+U_in_eV": 0, "splitting_of_the_valence_edge_between_the_spins_by_G₀W₀_from_r²SCAN+U_in_eV": 0, "edges_in_opposite_spins_by_G₀W₀_from_r²SCAN+U": false, "band_gap_of_the_r²SCAN+U_run_from_which_G₀W₀_starts_in_eV": 1.26, "margin_from_the_conduction_edge_up_to_the_lowest_empty_d_level_by_G₀W₀_from_r²SCAN+U_in_eV": 1.82, "band_gap_by_G₀W₀_from_r²SCAN+U_with_spin–orbit_coupling_in_eV": 1.89, "splitting_of_the_conduction_edge_between_the_spins_by_G₀W₀_from_r²SCAN+U_with_spin–orbit_coupling_in_eV": 0, "margin_from_the_conduction_edge_up_to_the_lowest_empty_d_level_by_G₀W₀_from_r²SCAN+U_with_spin–orbit_coupling_in_eV": 1.82}, "structure": {"cell": {"a": 6.407}, "sites": [["Mn", "4a", 0, 0, 0], ["Se", "8c", 0.3924, 0.3924, 0.3924]], "relaxed_in": "r²SCAN", "starting_structure": "a measured one from the Crystallography Open Database"}, "notes_on_the_results": {"notes": ["G₀W₀ from r²SCAN+U, by VASP, on its structure and magnetic order from r²SCAN, with the screening's full dependence on frequency and without spin–orbit coupling or phonons. The start has a U of 3.5 eV on Mn, on which the result depends. G₀W₀'s self-energy takes that term's place.", "Band gap by G₀W₀: 1.90 eV, indirect. The least direct gap is 2.00 eV. That is in the zone of the magnetic cell, which is twice as large as the crystal's primitive cell and folds its bands.", "By their charge within the atoms' spheres, the states at the top are 48% Se p and 21% Mn d, and those at the bottom 38% Se p. At the k-points that were calculated, the lowest empty level with 35% or more of its charge in d orbitals lies 1.82 eV above the bottom. It has 52% in them, with most on Mn. In r²SCAN+U that margin is 1.94 eV. In these runs r²SCAN+U's own gap is 1.26 eV, and these two states lie 1.30 eV apart in it. The electrons' permittivity ε∞, in the RPA on r²SCAN+U's orbitals, is 8.2 on the finest mesh, and 7.6 on the one before. The quasiparticles' weights Z are 0.76 at the top and 0.76 at the bottom.", "Convergence: meshes of 2 and 8 k-points, with the screening and the empty bands cut off at 100 eV, put the two edge states 1.90 eV apart. Extrapolating the mesh changes that by −0.01 eV, and extrapolating the basis by 0.00 eV. These steps are numerical, and only their sum is G₀W₀'s gap. The basis's effect was found on a coarse mesh, in the chemical cell with parallel spins, with cutoffs of up to 330 eV, and carried to these states by a fit on their orbitals. The gap's numerical error is about ±0.16 eV, mostly from the basis.", "With spin–orbit coupling and the spins along c, the gap is 1.89 eV and the lowest empty d level lies 1.82 eV above the bottom. The shifts are those of like states in self-consistent r²SCAN+U, at the edges' k-points and others near them in energy. That run has a U of 4 eV, starts from the collinear filling of the d orbitals, and tries no other."], "on_the_method": {"caveats": ["Its least direct gap is in the zone of its magnetic cell, which is larger than the crystal's primitive cell and folds its bands, so an indirect gap can appear direct.", "The gap's numerical error is about ±0.16 eV, mostly from the basis."], "uncertainty_of_the_calculation": {"band gap": "0.16 eV"}}}, "run_times": {"this_calculation": ["VASP, G₀W₀@r²SCAN+U quasiparticle energies with ground states in r²SCAN and r²SCAN+U, 2 runs (100 eV screening cutoff, spin-polarised): 3.5 min (12 atoms, 1 k-point, 720 bands) and 39 min (24 atoms, 2 k-points, 1,440 bands) on 16 vCPUs (AMD EPYC).", "VASP, G₀W₀@r²SCAN+U quasiparticle energies with ground states in r²SCAN and r²SCAN+U, 3 runs (spin-polarised): from 23 min (12 atoms, 1 k-point, 2,624 bands, 260 eV screening cutoff) to 2.9 h (24 atoms, 2×2×2 k-mesh, 1,440 bands, 100 eV screening cutoff) on 32 vCPUs, summing to 4.1 h.", "VASP, r²SCAN+U band energies with and without spin–orbit coupling, including ground states in r²SCAN and r²SCAN+U (24 atoms, 1 k-point, spin-polarised): 2.3 h on 16 vCPUs (Intel Xeon).", "Together these used 181 vCPU-hours."]}}